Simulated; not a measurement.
{"formula": "Fe2ZrGa", "space_group": "Pmma", "property": "altermagnetism and spin splitting", "method": {"name": "r²SCAN", "program": "dft", "known_error": "Its classing of a given order agreed with a second analysis for all 137 antiferromagnets in our tests, so it is as sure as the calculated order and structure."}, "notes": ["In the calculated order, spins are parallel out to 4.85 Å, and opposed in all of the Fe2–Fe2 pairs at 5.51 Å and in none of the Fe1–Fe2 pairs at 6.09 Å. An element's sites are numbered as they come in the structure. The real crystal's pattern can be another.", "The remaining notes are on the crystal's structure and ground state.", "r²SCAN puts the magnetic metals Cr, Fe and Co too low in energy beside many of their compounds, so one that has been made can seem unstable, most of all where that element is among its competing phases.", "r²SCAN can give a metal moments that are too large, or that the real one lacks, and can choose the wrong order."], "structure": {"cell": {"a": 4.793, "b": 3.951, "c": 6.434}, "sites": [["Fe", "2a", 0, 0, 0], ["Fe", "2f", 0.25, 0.5, 0.1145], ["Zr", "2f", 0.25, 0.5, 0.689], ["Ga", "2e", 0.25, 0, 0.3554]], "relaxed_in": "r²SCAN", "starting_structure": "a calculated one from the Alexandria database"}, "values": {"is_altermagnet": false, "largest_spin_moment_within_a_sphere_μB": 2.51, "best_other_order_less_best_altermagnet_meV_per_magnetic_atom": -277}, "ground_state": {"method": "r²SCAN", "program": "dft", "energy_above_hull_meV_per_atom": 107, "magnetic_order": "antiferromagnetic"}, "notes_on_the_results": {"notes": ["It isn't an altermagnet, since a translation takes one spin's atoms to the other's, which makes the two spins' bands the same at every k-point. Of the orders that were searched, the best altermagnet lies 277 meV per Fe higher. That compares the best order of each sort on the structure and k-points of the search's rougher runs, and so leaves out what each gains by relaxing."]}}